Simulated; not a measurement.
{"formula": "NaCaAlSi2O7", "space_group": "P2_1", "property": "spin–orbit splittings at the band edges", "method": {"name": "r²SCAN with spin–orbit coupling", "program": "dft", "known_error": "In our tests on 11 semiconductors with no atom heavier than tellurium, r²SCAN's split-off energies were typically 5% under the measured ones (in Carrier and Wei, arXiv:cond-mat/0403409), while its gaps are usually too narrow, and its spin splittings have had only one test against measurement (Sakano et al., arXiv:1205.3005)."}, "notes": ["The bands, and so the gap, were made self-consistent with spin–orbit coupling, with no atom moved.", "Coordinates of k are in the reciprocal axes of the conventional cell.", "The remaining notes are on the crystal's structure and ground state.", "The gap in r²SCAN is typically 20 to 30% too narrow, by our tests."], "caution": "The crystal's structure or ground state is in some doubt; see the notes after the results.", "values": {"r²SCAN_gap_without_the_coupling_eV": 5.43, "r²SCAN_gap_with_the_coupling_eV": 5.43, "valence_top_at": "zone-boundary point k = (0.5, 0, 0)", "conduction_bottom_at": "Γ", "valence_spin_splitting_meV": 0, "valence_spin_splitting_coefficient_α_eV_Å": "under 0.05", "conduction_spin_splitting_meV": 0, "conduction_spin_splitting_coefficient_α_eV_Å": "under 0.05"}, "structure": {"cell": {"a": 5.047, "b": 7.615, "c": 7.637, "beta": 91.11}, "sites": [["Na", "2a", 0.0113, 0, 0.4289], ["Ca", "2a", 0.0111, 0.3161, 0.0951], ["Al", "2a", 0.4993, 0.1609, 0.7546], ["Si", "2a", 0.4572, 0.8024, 0.6104], ["Si", "2a", 0.4473, 0.518, 0.8944], ["O", "2a", 0.2392, 0.0188, 0.0854], ["O", "2a", 0.2292, 0.3072, 0.3723], ["O", "2a", 0.2929, 0.5847, 0.0715], ["O", "2a", 0.3112, 0.982, 0.6785], ["O", "2a", 0.3105, 0.3286, 0.8505], ["O", "2a", 0.3316, 0.7558, 0.4186], ["O", "2a", 0.3279, 0.6521, 0.7427]], "relaxed_in": "r²SCAN", "starting_structure": "a calculated one from the Materials Project"}, "ground_state": {"method": "r²SCAN", "program": "dft", "energy_above_hull_meV_per_atom": 1, "magnetic_order": "none"}, "notes_on_the_results": {"notes": ["Without the coupling, neither edge is a threefold level that lies clear of the other bands, so no split-off energy is given.", "Spins at the valence edge: the band's two branches lie within 1 meV of each other. Near the zone-boundary point k = (0.5, 0, 0) they have no splitting that is linear in k, or one with a coefficient under 0.05 eV Å. The fit gives about 0.007, which is too small to be resolved here.", "Spins at the conduction edge: the band's two branches lie within 1 meV of each other. Near Γ they have no splitting that is linear in k, or one with a coefficient under 0.05 eV Å.", "The remaining notes are on the crystal's structure and ground state.", "Learned potentials relaxed some other structures of this formula and put them higher, and DFT didn't calculate them, so one may still be lower."]}, "run_times": {"this_property": ["r²SCAN+SOC single point with band energies (24 atoms, 45 k-points, with a search for the band edges over many further k-points): 1.9 min on 16 vCPUs (Intel Xeon)."]}}